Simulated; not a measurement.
{"step": "CHCCHCHC* → CCHCHC* + CH*", "face": "Ni(111)", "about": "Part of a network of reactions for the thermal atomic layer deposition of Ni on itself. The slab was cut from the crystal at rev-vdW-DF2's lattice (a = 3.497 Å), and is 6.1 Å thick, with its lowest 50% of atoms held. It's a magnet in rev-vdW-DF2, with up to 0.7 μB on an atom, and the learned potentials that proposed its structures take no spin. In rev-vdW-DF2's tests of this slab with Cl, CO and an adatom, a finer k-mesh than the energies' moved an energy of adsorption by up to 0.01 eV (0.8%), a wider cell (where the site was the same) by 0.007 eV (0.4%), and more held layers by 0.01 eV (0.6%), where the percentages are of those energies' mean size. r²SCAN+rVV10 makes the clean slab a stronger magnet than rev-vdW-DF2 does (0.81 μB an atom against 0.65), and can stand apart on it: counted from CH₄ and H₂, it puts a C atom 0.48 eV higher, against at most 0.13 on the pure metals without spin.", "method": "Plane-wave PAW DFT in our DFT code. rev-vdW-DF2 made the structures and vibrations, from starts that learned potentials proposed, and r²SCAN+rVV10, optB88-vdW and RPBE are single points on those structures. optB88-vdW is close kin to rev-vdW-DF2, so their agreement shows little, and RPBE has no dispersion, so it binds large fragments too weakly. A star marks what is adsorbed. Each fragment is alone in its cell on a clean face, where a film that grows is crowded and rough. Energies are electronic, with no zero-point energy unless they say so. The slab is Ni64, with its lowest 32 atoms held, in a cell of 0.85 nm² by 22.5 Å, with a dipole correction. Its k-mesh is 2×2 shifted for structures and 3×3 shifted for energies, which are extrapolated from a Gaussian smearing of 0.2 eV. Each energy had a search for lower electronic states. rev-vdW-DF2's also tested for a magnet, and the other methods have spin only where it found one. Wavenumbers are with the slab held still, so by the reduced mass the stretch of a bond to one of its atoms is too low, by up to about half where that atom is much the lighter. Reactants and products are each at their lowest found, and apart, from runs that aren't among those timed here. Atoms count as bonded within 1.22 times the sum of their covalent radii plus 0.1 Å, and hollows of different stacking aren't told apart.", "search": "The learned potential PET-MAD began 18 scans and 40 guesses with the bonds half made, and refined the lowest, which it also tried at 24 other places. Another learned potential climbed from 32 copies of the lowest tops. DFT tried 3 of the lowest paths, and a lower one may exist. Moves between sites and conformers are taken to be faster than the step. One calculator jumped between all these structures, which is the likely cause of any warning on its trajectory's energy.", "known_errors": ["Against 15 barriers of small molecules on Ru, Rh, Ir and NiAl, derived from measurements (three are those of functionals that match molecular beams, one of them RPBE), the mean absolute error was 0.41 eV (46% of the mean size) in rev-vdW-DF2, 0.50 (55%) in r²SCAN+rVV10, 0.35 (39%) in optB88-vdW and 0.16 (18%) in RPBE. On average rev-vdW-DF2 put the 7 from the gas 0.56 eV (77%) too low, the 5 splittings on the surface 0.29 eV (31%) too low and the 3 recombinations 0.28 eV (22%) too high. In rev-vdW-DF2, 29 differences between them of over 0.2 eV (0.87 on average) were 58% off, and 86% had the right sign. So rev-vdW-DF2 missed our pass mark (0.2 eV and 25%, with differences under 50% off and 85% right in sign). RPBE met it. Trends between faces are barely tested. No measured case had a halogen, a precursor or a large ligand, or was on Mo or a silicide.", "A random 162 steps were searched again on PET-MAD alone, about three times as hard and from another seed. In rev-vdW-DF2 its top was over 0.1 eV lower (about 14% of a typical barrier) in 24, and that much higher in 11. Only 10 of the lower ones were converged saddles that lead to the products, and those were at most 0.5 eV lower.", "As a test of the program alone, VASP made r²SCAN+rVV10 single points on the same structures for 1099 steps of smaller fragments without spin. Its barriers differed from our DFT code's by a mean 0.004 eV (0.6% of their mean size), and by at most 0.03."], "outcome": "The top is a saddle that was converged on DFT's forces, with a negative curvature along its mode. DFT relaxations from its two sides gave the structures before and after it. Those could stop at 0.05 eV/Å, so either may be a shelf and no true minimum.", "top_above_the_reactants_eV": {"rev-vdW-DF2": 1.11, "r²SCAN+rVV10": 1.06, "optB88-vdW": 1.18, "RPBE": 1.32, "range": "0.26 eV, 22% of their mean size (0.12 eV without RPBE)"}, "reaction_energy_eV": {"rev-vdW-DF2": 0.39, "r²SCAN+rVV10": 0.41, "optB88-vdW": 0.43, "RPBE": 0.55, "range": "0.16 eV, 36% of their mean size (0.04 eV without RPBE)", "signs": "agree"}, "rates": {"about": "By transition-state theory, at kT/h over the highest in free energy of the top and the two sides, with no tunnelling, diffusion or count of equivalent paths. Where two fragments meet, a constant is per site, and is to be multiplied by both coverages. The adsorbate's atoms vibrate harmonically on a rigid slab, with imaginary modes and those under 50 cm⁻¹ raised to that, which understates the entropy of what is loosely bound.", "°C": [200, 300, 400], "forward": {"rev-vdW-DF2_zero_point_change_to_the_top_eV": -0.06, "rev-vdW-DF2_prefactor_over_the_top_at_300_°C_per_s": "4.4e+12", "log10_rate_constant_per_s": {"rev-vdW-DF2": [1.4, 3.4, 4.8], "r²SCAN+rVV10": [1.9, 3.8, 5.1], "optB88-vdW": [0.7, 2.8, 4.3], "RPBE": [-0.8, 1.6, 3.3], "range": [2.7, 2.2, 1.8], "range_without_RPBE": [1.2, 1.0, 0.8]}}, "backward": {"rev-vdW-DF2_zero_point_change_to_the_top_eV": -0.02, "rev-vdW-DF2_prefactor_over_the_top_at_300_°C_per_s": "8.0e+12", "log10_rate_constant_per_s": {"rev-vdW-DF2": [5.4, 6.7, 7.7], "r²SCAN+rVV10": [6.1, 7.3, 8.1], "optB88-vdW": [5.0, 6.4, 7.4], "RPBE": [4.8, 6.3, 7.3], "range": [1.3, 1.0, 0.8], "range_without_RPBE": [1.1, 0.9, 0.7]}}}, "in_rev-vdW-DF2": {"apart": {"CHCCHCHC*": "C to 3 Ni (×3)", "CH*": "C to 3 Ni", "CCHCHC*": "C to 3 Ni (×2); C to 1 Ni (×2)"}, "along_the_path": {"before": {"eV_against_the_top_on_the_structures_mesh": -0.95, "parting_C6–C7_Å": 1.4, "bonded": "C to 3 Ni (×3); C to 1 Ni (×2)"}, "top": {"eV_against_the_top_on_the_structures_mesh": 0.0, "parting_C6–C7_Å": 1.93, "bonded": "C to 3 Ni (×3); C to 1 Ni (×2)"}, "after": {"eV_against_the_top_on_the_structures_mesh": -0.56, "parting_C6–C7_Å": 2.73, "bonded": "C to 3 Ni (×3); C to 1 Ni (×2)"}}, "at_the_top": {"bonds_to_the_slab_Å": {"C1–Ni(s)": [1.82, 1.87, 1.89], "C2–Ni(s)": [2.23], "C4–Ni(s)": [2.17], "C6–Ni(s)": [1.83, 1.9, 2.07], "C7–Ni(s)": [1.85, 1.88, 1.99]}, "own_bonds_Å": {"C1–C2": 1.41, "C2–H3": 1.09, "C2–C4": 1.46, "C4–H5": 1.09, "C4–C6": 1.42, "C6–C7": 1.93, "C7–H8": 1.1}, "bader_charge_e": -1.16, "bader_charges_e": {"C1": -0.45, "C2": -0.05, "H3": 0.07, "C4": -0.04, "H5": 0.06, "C6": -0.4, "C7": -0.44, "H8": 0.08}, "work_function_eV": {"clean": 5.33, "with_it": 4.63}, "d_band_centre_of_the_bonded_atoms_when_clean_eV": -1.46, "moment_of_the_cell_μB": {"clean": 41.45, "with_it": 38.17}, "largest_move_of_a_slab_atom_Å": 0.16, "wavenumbers_cm-1": "466i 176 228 309 371 381 439 465 492 505 592 657 725 746 826 855 998 1142 1188 1276 1372 2999 3036 3049", "structure_Å": "C1 0.00 0.00 1.23; C2 0.60 -0.90 2.13; H3 0.03 -1.44 2.90; C4 2.05 -0.96 2.12; H5 2.58 -1.56 2.87; C6 2.72 -0.07 1.24; C7 4.64 -0.09 1.28; H8 4.84 -0.08 2.36; Ni(s) -0.03 -1.51 0.08; Ni(s) -1.29 0.70 0.15; Ni(s) 1.25 0.78 0.06; Ni(s) 2.43 -1.54 0.07; Ni(s) 3.67 0.86 -0.01; Ni(s) 6.09 0.67 0.15; Ni(s) 4.90 -1.48 0.08"}}, "run_times": ["a search for a fragment's poses with the learned potential PET-MAD (72 atoms): 593 s on 16 vCPUs (Intel Xeon).", "a search for a step's saddles with the learned potential PET-MAD (72 atoms): 631 s on 16 vCPUs (Intel Xeon).", "rev-vdW-DF2 search for a saddle and its ends in our DFT code, with the learned potential PET-MAD choosing the steps (72 atoms): 2,476 s on 16 vCPUs (Intel Xeon).", "rev-vdW-DF2 relaxation of a slab in our DFT code (64 atoms): 78 s on 16 vCPUs (AMD EPYC).", "rev-vdW-DF2 single point on a slab in our DFT code, with a search for lower electronic states, 3 runs (64 to 72 atoms): 145 to 491 s each on 16 vCPUs (AMD EPYC, Intel Xeon).", "r²SCAN+rVV10 single point on a slab in our DFT code, with a search for lower electronic states, 2 runs (64 to 72 atoms): 550 to 1,086 s each on 16 vCPUs (Intel Xeon).", "optB88-vdW single point on a slab in our DFT code, with a search for lower electronic states, 2 runs (64 to 72 atoms): 158 to 240 s each on 16 vCPUs (AMD EPYC).", "RPBE single point on a slab in our DFT code, with a search for lower electronic states, 2 runs (64 to 72 atoms): 207 to 316 s each on 16 vCPUs (Intel Xeon).", "searches for saddles and their ends with a learned potential, and not DFT (72 atoms): 17 s on one shared H100.", "rev-vdW-DF2 force constants of an adsorbate by finite differences in our DFT code, 2 runs (72 atoms): 816 to 1,551 s each on 16 vCPUs (Intel Xeon)."]}